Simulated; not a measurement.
{"formula": "ZnS", "space_group": "F-43m", "property": "point defect", "of": {"defect": "interstitial H"}, "method": {"name": "r²SCAN supercell at one k-point, searched from several starting structures in PBEsol, corrected for its size, and set against HSE06's band edges, with the energies of the states that are stable or nearly so from a larger supercell of 128 atoms", "program": "VASP 6.6.1, with our DFT code for the band edges and the permittivity, and pydefect 0.10.1 for the correction", "known_error": "Hydrogen's levels were 0.07 eV from measured ones on average in eight semiconductors, though in wide gaps it came out deep where a shallow state is also seen; formation energies were 0.5 eV off for Schottky and Frenkel pairs, nearly all in halides, and a like calculation of neutral oxygen vacancies was 0.8 eV off; those tests had no larger supercell."}, "notes": ["Charges from +1 to −1 were calculated, in a supercell of 54 atoms whose images lie 11.4 Å apart. There, at one mean-value k-point, away from Γ, VASP relaxed twelve defect structures with PBEsol, and then, with r²SCAN, the best at each charge that the defect held. A relaxation stops, often at its first step in the second functional, once it is predicted to gain under 4 meV more in the first or 8 meV in the second, and that gain is counted. One that runs out of steps may have up to 50 meV left. The size correction (after Kumagai and Oba) uses a static permittivity of 8.5.", "H₂ is taken as no richer than at 1000 K and 1 bar, and all else is at 0 K. Steam and hydrogen's other gaseous compounds are counted only as solids at 0 K, so in a crystal that hydrogen reduces easily the true formation energy is higher.", "The remaining notes are on the crystal's structure and ground state.", "The gap in r²SCAN is typically 20 to 30% too narrow, by our tests."], "caution": "Some of these results are doubtful; see the notes after them.", "structure": {"cell": {"a": 5.39}, "sites": [["Zn", "4a", 0, 0, 0], ["S", "4c", 0.25, 0.25, 0.25]], "relaxed_in": "r²SCAN", "starting_structure": "a measured one from the Crystallography Open Database"}, "values": {"host_band_gap_eV": 3.37, "stable_charges": [1, -1], "transition_levels": [{"charges": "+1/-1", "above_valence_band_eV": 2.17, "below_conduction_band_eV": 1.2}], "formation_energy_with_fermi_level_at_valence_band_top_eV": {"+1": 0.42, "0": 3.03, "-1": 4.77}, "formation_energy_with_fermi_level_in_mid_gap_eV": 2.11, "growth_for_these_energies": {"favours_the_defect": "most", "chemical_potentials_from_elements_at_0_K_eV": {"H": -0.71}, "in_equilibrium_with": ["H₂ gas at 1000 K and 1 bar"]}, "capture_of_a_carrier": {"charge_before": -1, "captures": "hole", "zero_phonon_line_eV": 1.74, "relaxation_energy_eV": 0.75, "mean_phonon_energy_meV": 20, "huang_rhys_factor": 38.0, "classical_barrier_to_nonradiative_capture_eV": 0.32, "emission_peak_if_radiative_eV": 0.99, "emission_width_at_300_K_eV": 0.48}}, "ground_state": {"method": "r²SCAN", "program": "our DFT code", "energy_above_hull_meV_per_atom": 0, "magnetic_order": "none"}, "notes_on_the_results": {"notes": ["Aligned by the mean electrostatic potential, HSE06's valence-band top lies 0.46 eV below r²SCAN's, and its conduction-band bottom 0.20 eV above r²SCAN's, whose gap is 2.71 eV with the supercell's settings. Unless it is said below, a deep level stays put while those edges move, so its depth changes by that edge's shift.", "With r²SCAN, VASP also relaxed the states that are stable or nearly so in a larger supercell, of 128 atoms whose images lie 15.2 Å apart, and corrected them likewise. That changed their energies by −0.05 eV at +1, −0.01 eV at 0 and −0.05 eV at −1. The results include those changes, while the structures, the relaxation that follows a capture and any other state's energy are the first cell's. Counting from the valence-band top, the first cell alone gave (+1/−1) at 2.17 eV.", "The level (+1/−1) takes more than one electron at once (negative U), and there the charge 0 lies 0.44 eV higher.", "At a charge of +1, it has 1 S at 1.35 Å, and one Zn atom has moved 0.7 Å away from it. At a charge of −1, it has 3 Zn at 1.81 to 2.08 Å.", "At a charge of −1 the defect can capture a hole from the valence-band top, which frees 1.74 eV. The atoms then move, by 4.9 amu^½ Å in mass-weighted distance, and give 0.75 eV to phonons, so the emission peaks at 0.99 eV. Of that relaxation, 0.13 eV is the correction for the cell's size, mostly for the ions' polarisation beyond it. The motion and its forces are only those within the cell. By the forces that set off that motion, the phonons' mean energy is 20 meV, and so the Huang–Rhys factor is 38. That makes the band 0.29 eV wide at half its height in the cold, and 0.48 eV at 300 K. The two states' parabolas cross 0.32 eV up, which is the classical barrier to capture without light. Any error in HSE06's gap passes into these energies. This capture is at the level (0/−1), 1.74 eV above the valence-band top and 1.63 eV below the conduction-band bottom. That isn't among the levels above, since the state at a charge of 0 misses being stable by 0.44 eV where it comes nearest. In that state, with one unpaired electron and 51% of the atoms' spin on one H, it has 4 Zn at 2.06 to 2.51 Å. Stiff modes rule the phonons' mean energy, so the Huang–Rhys factor is a lower bound. In our tests in GaN, this method's emission peaks were 0.15 to 0.9 eV too low.", "Only the nearest neighbours are listed, so longer bonds may be left out. HSE06 often makes so wide a gap too narrow, by a few tenths of an eV or, in the widest, by over 2 eV, so levels may lie further from one edge or both than is given, and one just inside the true gap may be missed. The edges' error also passes into the formation energies of charged states, and of those with a shallow or localised carrier."]}, "run_times": {"this_property": ["Our DFT code, r²SCAN single point (2 atoms, 6×6×6 k-mesh): 4 s on 4 vCPUs (AMD EPYC).", "Our DFT code, HSE06 single point (2 atoms, 6×6×6 k-mesh): 4 s on 16 vCPUs (AMD EPYC).", "Our DFT code, r²SCAN single point with band energies (2 atoms, 432 k-points, bands at 4 k-points): 3 s on 4 vCPUs (AMD EPYC).", "Our DFT code, r²SCAN DFPT Γ-point phonons, permittivity and Born charges with their ground state (2 atoms, 7×7×7 k-mesh, 7×7×7 k-mesh for the density and further k-points of its own for the field's response): 7 s on 4 vCPUs (AMD EPYC).", "pydefect, finite-size charge corrections, 15 runs: 2 to 3 s each on 4 vCPUs, summing to 34 s.", "Its runs, timed or not, include those on the perfect crystal, and any on an element, but not those behind its hull of competing phases."]}}